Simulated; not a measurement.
{"material": "amorphous SiO₂/largely crystalline HfO₂ with an oxide layer of 50% Be and 50% Nb, at 10.9×10¹⁴ cations/cm²", "family": "thinner and thicker dipole layers between amorphous silica and largely crystalline hafnia", "design": {"dopant": "Nb", "codopant": "Be", "share": 50, "cations": 12}, "added_cations_1e14_per_cm2": {"Be": 5.44, "Nb": 5.44}, "method": "Learned potentials made this structure. NEP89 quenched the two films, and PET-MAD relaxed them, and then, with every mass set to 25 u, melted the middle of the stack at 5000 K, held it at 3200 K for 4.5 ps, cooled it to 1400 K in 9 ps and then to 100 K, and relaxed it. r²SCAN at 500 eV (PAW, Γ point, dipole correction) then relaxed it for up to 12 steps, towards 0.12 eV/Å. Atoms tagged 0 stayed where the potentials put them, and those tagged 2 moved as one body. The undoped stacks' and crystalline oxides' values were calculated beforehand in the DFT code, with the same PAW files. A threshold shift is the vacuum step of a blank, which is the same stack with a layer of HfO₂, less this stack's. The blank's layer has as many cations as this one. What HSE06 adds to the blank is taken from a blank with eight. No cell was tested for whether bonds still join the silica to the hafnia.", "check_against_measurements": "At this dose the method failed its check. With La, Al and Y, mean shifts from the blank were 0.37 V off, where predicting no shift gives 0.29, though the three came out in the measured order. From the stack with no layer, which wasn't the check's zero, they were 0.20 V off. The measured values were interpolated or scaled from other doses, and the other elements and quantities are unchecked at this one. No measured shift was compared for Be. No measured shift was compared for Nb.", "limits": "There is no silicon channel, gate metal or fixed charge, and the layer was put at the interface by hand. The potentials have no explicit long-range electrostatics. PET-MAD's energies favour large dipoles more than r²SCAN's do, so it probably exaggerates differences between layers. The slab's free faces can set its gap. The melt's height is fixed by an assumed volume for each oxide, which the added thickness mostly repeats.", "note": "This is one small glass. Its step scatters from glass to glass by 0.6 to 1.2 V, depending on the layer, so only the mean of many is a prediction. A state's shares are as the DFT code divides it among the atoms, and another division would give other shares.", "zero_of_the_shifts": "The blank only adds HfO₂ to HfO₂, which should shift nothing, yet its vacuum step lies 0.41 ± 0.05 V from that of the stack with no layer, for an unknown cause. So the zero of these shifts is unsure by about that much, and those from the blank were mostly more negative than the measured ones. This layer's mean shift is negative from the blank and positive from the stack with no layer, so the calculation doesn't show which way it moves a threshold.", "threshold_shift_of_all_cells_V": {"mean": -0.128, "standard_error": 0.07, "cells": 126, "mean_from_the_stack_with_no_layer": 0.292}, "r2SCAN": {"vacuum_step_hafnia_less_silica_eV": -0.969, "slab_gap_eV": 3.325, "highest_filled_state_shares": {"O": 0.95, "Si": 0.0, "Hf": 0.04, "Be": 0.0, "Nb": 0.0}, "lowest_empty_state_shares": {"O": 0.32, "Si": 0.02, "Hf": 0.0, "Be": 0.01, "Nb": 0.65}, "threshold_shift_V": -0.809, "largest_force_left_eV_per_angstrom": 0.118, "dopants": {"Be": {"effective_coordination_number": 2.97, "oxygen_bond_angstrom": 1.543, "share_of_its_oxygens_on_Si": 0.56, "share_of_its_oxygens_on_Hf": 0.22}, "Nb": {"effective_coordination_number": 4.85, "oxygen_bond_angstrom": 1.936, "share_of_its_oxygens_on_Si": 0.21, "share_of_its_oxygens_on_Hf": 0.57}}, "Si_O_Si_bridges": 43, "oxygens_on_one_Si": 11, "O_O_bonds": 0}, "structure_from_the_learned_potentials": {"cell_angstrom": [10.5, 10.5, 30.0], "elements": "O O O Si O O Si Si O O O O O O Si O O Si Si O O O Si O O Si Si Si Si O O O Si Si O O O O O O O O O Si O Si O O O O O O Si Si Si O Si O Si O Si O O Si O Si Si O O O O O O O Hf O O O Hf O O O Hf O O O O Hf Hf Hf O Hf Hf Hf O Hf Hf O Hf O Hf Hf O O O Hf Hf O O O O O Hf O O O Hf O O O Hf Hf O Hf O Hf Hf O O O O O O O O O Hf O O O O O O O Be Nb O O O O O O Be Be O O O O O O Be O O Nb O O Nb Nb O O Be O Nb O Nb O Be", "tags": "001010111011001110000110000011110101011110001100110011000111111100001100212122211211121222112121112111212212211112122212222121111112221122221212111111111111111111111111111111111", "positions_angstrom": [[1.993, 1.491, 8.985], [4.124, 2.274, 7.588], [2.358, 8.15, 12.391], [9.264, 4.665, 6.064], [3.619, 8.955, 10.196], [5.684, 2.677, 5.557], [5.011, 9.004, 9.375], [4.346, 3.886, 10.935], [8.57, 9.734, 10.575], [8.797, 4.752, 7.618], [8.937, 7.96, 14.829], [0.793, 5.613, 9.457], [2.145, 7.383, 8.048], [10.11, 0.345, 8.74], [6.015, 6.026, 9.9], [9.133, 3.716, 18.631], [3.18, 3.464, 9.944], [0.971, 0.713, 7.978], [4.201, 2.12, 5.982], [4.209, 0.537, 5.62], [8.827, 8.846, 6.073], [6.428, 6.633, 18.919], [8.601, 0.217, 9.296], [0.707, 1.694, 6.695], [6.186, 9.282, 6.053], [2.077, 8.446, 6.816], [9.853, 7.606, 6.383], [4.667, 9.713, 6.441], [4.844, 3.896, 13.694], [7.282, 8.314, 16.944], [7.116, 6.003, 11.131], [6.666, 4.841, 8.971], [0.854, 7.152, 9.013], [7.424, 4.916, 12.316], [7.365, 2.613, 7.687], [4.662, 5.434, 10.522], [4.688, 10.034, 8.03], [6.07, 9.597, 10.451], [0.645, 6.174, 12.731], [0.677, 7.913, 10.459], [7.684, 9.022, 12.843], [10.065, 7.369, 8.01], [2.804, 2.816, 5.409], [7.881, 3.848, 8.605], [5.556, 2.86, 10.811], [9.218, 2.691, 11.057], [1.689, 9.894, 7.42], [1.978, 3.761, 7.686], [8.712, 5.486, 13.067], [5.653, 7.455, 9.161], [3.549, 8.567, 6.14], [7.71, 10.076, 8.077], [3.011, 9.444, 11.634], [10.21, 4.851, 12.965], [2.926, 2.761, 8.555], [8.186, 3.61, 5.391], [1.425, 3.113, 6.301], [8.013, 1.609, 10.087], [9.065, 9.178, 13.756], [10.103, 1.51, 11.598], [7.257, 9.853, 11.523], [10.331, 4.048, 11.513], [4.198, 4.467, 15.0], [0.83, 7.694, 12.091], [9.304, 6.249, 5.647], [7.235, 2.443, 6.065], [7.643, 9.903, 6.466], [7.726, 0.898, 5.775], [9.199, 3.6, 9.614], [3.79, 3.905, 12.464], [0.268, 4.088, 5.73], [0.856, 7.983, 5.832], [8.294, 4.867, 24.557], [9.358, 8.35, 20.934], [1.749, 3.114, 24.181], [8.448, 5.437, 16.506], [8.291, 1.368, 24.552], [0.278, 10.115, 22.795], [9.664, 8.364, 23.082], [1.628, 1.305, 20.588], [9.384, 4.85, 20.888], [0.276, 3.116, 22.794], [5.377, 8.378, 19.192], [1.356, 9.946, 18.882], [1.202, 3.108, 18.98], [3.001, 10.122, 22.598], [4.163, 8.434, 20.901], [1.75, 10.115, 24.183], [1.75, 6.614, 24.177], [7.001, 6.615, 24.184], [6.53, 10.118, 19.032], [2.747, 3.05, 20.535], [4.416, 8.367, 23.079], [2.717, 10.081, 20.522], [3.044, 8.367, 24.549], [7.97, 10.086, 20.476], [7.854, 6.526, 20.447], [4.768, 8.945, 17.032], [6.997, 3.114, 24.181], [6.098, 10.011, 15.04], [5.501, 1.368, 19.392], [8.08, 3.105, 20.42], [0.601, 1.366, 24.609], [6.775, 4.71, 20.422], [3.044, 4.864, 24.547], [9.664, 1.365, 23.082], [0.267, 1.122, 18.982], [5.853, 8.369, 24.609], [5.526, 3.114, 22.791], [3.962, 6.752, 18.995], [9.342, 10.106, 18.995], [10.281, 8.166, 17.22], [1.997, 3.44, 17.072], [3.003, 6.617, 22.593], [3.529, 4.618, 17.454], [5.528, 6.617, 22.795], [4.411, 1.364, 23.081], [0.603, 4.868, 24.607], [1.201, 6.652, 19.052], [8.252, 10.116, 22.598], [6.999, 10.115, 24.181], [9.662, 4.866, 23.082], [8.294, 8.365, 24.555], [5.087, 5.036, 19.085], [0.603, 8.362, 24.608], [2.676, 6.648, 20.527], [0.078, 8.376, 19.285], [9.2, 0.183, 14.431], [4.019, 10.263, 18.969], [9.49, 1.525, 20.676], [4.136, 1.297, 21.012], [8.251, 6.615, 22.599], [0.278, 6.615, 22.787], [5.852, 4.865, 24.606], [6.91, 1.402, 20.857], [1.571, 4.834, 20.615], [4.415, 4.865, 23.077], [5.85, 1.365, 24.608], [2.997, 3.111, 22.594], [3.043, 1.367, 24.557], [4.07, 4.958, 20.927], [8.248, 3.119, 22.597], [1.585, 8.38, 20.804], [5.53, 10.116, 22.788], [6.115, 9.055, 16.298], [5.252, 0.474, 13.774], [2.497, 1.4, 17.496], [8.304, 2.679, 15.745], [6.701, 0.768, 12.224], [5.333, 2.341, 13.929], [9.198, 6.576, 18.915], [6.005, 4.468, 17.13], [2.242, 1.401, 14.564], [6.76, 2.079, 11.24], [7.858, 3.321, 11.845], [10.242, 3.652, 14.053], [6.862, 8.321, 20.69], [1.993, 0.141, 11.515], [4.303, 9.895, 12.591], [10.323, 8.758, 12.809], [0.838, 0.811, 12.215], [0.582, 4.826, 17.303], [4.294, 3.058, 19.253], [8.796, 7.338, 16.601], [10.43, 1.576, 16.82], [7.024, 2.621, 18.646], [0.183, 5.011, 19.157], [7.803, 3.744, 17.134], [5.238, 1.339, 17.182], [1.714, 2.641, 15.28], [10.446, 4.614, 10.035], [3.537, 0.571, 14.956], [10.164, 1.87, 15.018], [0.997, 0.978, 13.781], [3.873, 0.255, 16.955], [6.172, 4.741, 13.281], [4.635, 4.56, 16.406]]}, "structure_after_r2SCAN": {"cell_angstrom": [10.5, 10.5, 30.0], "elements": "O O O Si O O Si Si O O O O O O Si O O Si Si O O O Si O O Si Si Si Si O O O Si Si O O O O O O O O O Si O Si O O O O O O Si Si Si O Si O Si O Si O O Si O Si Si O O O O O O O Hf O O O Hf O O O Hf O O O O Hf Hf Hf O Hf Hf Hf O Hf Hf O Hf O Hf Hf O O O Hf Hf O O O O O Hf O O O Hf O O O Hf Hf O Hf O Hf Hf O O O O O O O O O Hf O O O O O O O Be Nb O O O O O O Be Be O O O O O O Be O O Nb O O Nb Nb O O Be O Nb O Nb O Be", "tags": "001010111011001110000110000011110101011110001100110011000111111100001100212122211211121222112121112111212212211112122212222121111112221122221212111111111111111111111111111111111", "positions_angstrom": [[1.993, 1.491, 8.985], [4.124, 2.274, 7.588], [2.379, 8.208, 12.358], [9.264, 4.665, 6.064], [3.627, 9.012, 10.193], [5.684, 2.677, 5.557], [5.014, 9.003, 9.376], [4.337, 3.873, 10.95], [8.587, 9.754, 10.556], [8.797, 4.752, 7.618], [9.154, 8.13, 14.8], [0.801, 5.618, 9.453], [2.145, 7.383, 8.048], [10.11, 0.345, 8.74], [6.005, 6.024, 9.887], [9.383, 4.039, 18.56], [3.175, 3.475, 9.941], [0.971, 0.713, 7.978], [4.201, 2.12, 5.982], [4.209, 0.537, 5.62], [8.827, 8.846, 6.073], [6.641, 7.024, 18.854], [8.602, 0.242, 9.287], [0.707, 1.694, 6.695], [6.186, 9.282, 6.053], [2.077, 8.446, 6.816], [9.853, 7.606, 6.383], [4.667, 9.713, 6.441], [4.877, 3.917, 13.691], [7.52, 8.633, 16.882], [7.135, 6.04, 11.089], [6.653, 4.832, 8.961], [0.854, 7.152, 9.013], [7.405, 4.979, 12.303], [7.365, 2.613, 7.687], [4.68, 5.421, 10.561], [4.688, 10.034, 8.03], [6.098, 9.538, 10.46], [0.594, 6.318, 12.708], [0.675, 7.96, 10.421], [7.759, 9.096, 12.859], [10.065, 7.369, 8.01], [2.804, 2.816, 5.409], [7.881, 3.848, 8.605], [5.536, 2.843, 10.796], [9.21, 2.751, 11.079], [1.689, 9.894, 7.42], [1.978, 3.761, 7.686], [8.672, 5.547, 13.082], [5.605, 7.437, 9.141], [3.549, 8.567, 6.14], [7.71, 10.076, 8.077], [3.032, 9.517, 11.629], [10.194, 4.983, 12.953], [2.926, 2.761, 8.555], [8.186, 3.61, 5.391], [1.425, 3.113, 6.301], [8.022, 1.64, 10.074], [9.163, 9.344, 13.727], [10.116, 1.59, 11.619], [7.286, 9.855, 11.514], [10.282, 4.146, 11.517], [4.245, 4.379, 15.063], [0.837, 7.815, 12.052], [9.304, 6.249, 5.647], [7.235, 2.443, 6.065], [7.643, 9.903, 6.466], [7.726, 0.898, 5.775], [9.198, 3.624, 9.616], [3.786, 3.872, 12.489], [0.268, 4.088, 5.73], [0.856, 7.983, 5.832], [8.507, 5.262, 24.48], [9.565, 8.702, 20.844], [1.963, 3.51, 24.104], [8.699, 5.713, 16.458], [8.505, 1.763, 24.476], [0.491, 10.511, 22.719], [9.878, 8.76, 23.005], [1.841, 1.712, 20.512], [9.617, 5.248, 20.797], [0.489, 3.512, 22.717], [5.583, 8.758, 19.148], [1.565, 10.347, 18.808], [1.469, 3.498, 18.846], [3.214, 10.518, 22.521], [4.362, 8.835, 20.84], [1.964, 10.511, 24.106], [1.964, 7.009, 24.1], [7.214, 7.01, 24.108], [6.743, 10.496, 18.972], [2.993, 3.431, 20.448], [4.63, 8.762, 23.002], [2.915, 10.474, 20.458], [3.258, 8.763, 24.472], [8.176, 10.467, 20.412], [8.084, 6.916, 20.366], [4.987, 9.274, 17.051], [7.21, 3.51, 24.105], [6.192, 10.152, 14.965], [5.724, 1.746, 19.321], [8.3, 3.488, 20.353], [0.815, 1.762, 24.532], [7.008, 5.093, 20.329], [3.258, 5.26, 24.47], [9.877, 1.761, 23.005], [0.466, 1.514, 18.93], [6.066, 8.764, 24.532], [5.74, 3.51, 22.714], [4.166, 7.153, 18.941], [9.552, 10.495, 18.951], [10.499, 8.557, 17.145], [2.26, 3.822, 16.933], [3.216, 7.012, 22.516], [3.758, 5.034, 17.418], [5.742, 7.012, 22.718], [4.625, 1.76, 23.005], [0.817, 5.263, 24.53], [1.399, 7.026, 18.986], [8.465, 10.511, 22.521], [7.213, 10.511, 24.104], [9.876, 5.261, 23.005], [8.508, 8.761, 24.478], [5.304, 5.442, 18.998], [0.817, 8.758, 24.531], [2.876, 7.034, 20.456], [0.297, 8.77, 19.198], [9.282, 0.352, 14.382], [4.22, 10.66, 18.913], [9.705, 1.915, 20.631], [4.347, 1.69, 20.933], [8.464, 7.011, 22.522], [0.492, 7.01, 22.71], [6.066, 5.261, 24.529], [7.117, 1.787, 20.794], [1.789, 5.194, 20.527], [4.629, 5.26, 23.0], [6.064, 1.76, 24.531], [3.211, 3.506, 22.517], [3.256, 1.762, 24.48], [4.284, 5.343, 20.839], [8.462, 3.514, 22.52], [1.788, 8.769, 20.725], [5.744, 10.512, 22.712], [6.306, 9.31, 16.279], [5.309, 0.569, 13.712], [2.743, 1.793, 17.417], [8.452, 2.921, 15.706], [6.726, 0.788, 12.159], [5.517, 2.426, 13.857], [9.396, 6.946, 18.793], [6.225, 4.806, 17.044], [2.331, 1.615, 14.539], [6.761, 2.091, 11.212], [7.829, 3.372, 11.84], [10.318, 3.815, 14.045], [7.072, 8.702, 20.635], [2.006, 0.206, 11.501], [4.315, 9.957, 12.586], [10.393, 8.96, 12.725], [0.87, 0.893, 12.225], [0.841, 5.195, 17.197], [4.545, 3.442, 19.172], [9.027, 7.631, 16.616], [10.543, 1.77, 16.796], [7.251, 2.975, 18.585], [0.43, 5.353, 19.062], [8.019, 4.05, 17.063], [5.462, 1.663, 17.074], [1.775, 2.849, 15.244], [10.424, 4.653, 10.038], [3.643, 0.811, 14.905], [10.27, 2.048, 15.003], [1.103, 1.146, 13.763], [4.081, 0.592, 16.913], [6.117, 4.871, 13.24], [4.841, 4.776, 16.38]]}, "run_times": ["melt and quench of 2 cells with the learned potential PET-MAD, 64 runs (177 atoms): 2,100 to 5,420 s each on 4 vCPUs (AMD EPYC, Intel Xeon).", "r²SCAN relaxation, 127 runs (177 atoms): 115 to 738 s each on 16 vCPUs (AMD EPYC, Intel Xeon).", "HSE06 single point, 4 runs (177 atoms): 435 to 541 s each on 16 vCPUs (AMD EPYC)."]}